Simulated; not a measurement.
{"formula": "Pd14CuIn", "space_group": "Amm2", "property": "magnetocrystalline anisotropy and orbital moments", "method": {"name": "r²SCAN with spin–orbit coupling, in the projected form, by second variation, summed by tetrahedra, without the spins' canting", "program": "dft", "known_error": "On 20 ferromagnetic metals in our tests, given their measured structures and orders, it had the measured easy direction for 16 and the anisotropy constant within a factor of two for 10, but another order can reverse its sign. r²SCAN has no unique form for spins that can tilt. On 60 random magnets with small cells, in the DFT code but with smearing, older PAW data and coarser k-meshes, the spin–orbit part in its multicollinear form, which we trust less, differed from the projected form's by a median of 21%, and had the other sign for 6."}, "notes": ["The anisotropy is for 0 K, and includes the dipolar energy. We haven't tested the orbital moments against measurements.", "An element's sites are numbered as they come in the structure."], "caution": "Some of these results are doubtful; see the notes after them.", "values": {"anisotropy_constant_MJ_per_m3": 0.023, "anisotropy_energy_meV_per_magnetic_atom": 0.0029, "easy_axis": "c", "hard_axis": "a", "direction_is_clear_of_the_k_point_error": false, "spin_magnetisation_T": 0.17, "orbital_moments_μB": {"spins along c": {"Pd1": 0.045, "Pd2": 0.05, "Pd3": 0.028, "Pd4": 0.036, "Pd5": 0.05, "Pd6": 0.021, "Pd7": 0.026}, "spins along b": {"Pd1": 0.048, "Pd2": 0.059, "Pd3": 0.033, "Pd4": 0.039, "Pd5": 0.047, "Pd6": 0.015, "Pd7": 0.022}}}, "structure": {"cell": {"a": 9.075, "b": 5.555, "c": 9.54}, "sites": [["Pd", "2a", 0, 0, 0], ["Pd", "2a", 0, 0, 0.5004], ["Pd", "4c", 0.2484, 0, 0.1676], ["Pd", "4c", 0.2526, 0, 0.669], ["Pd", "4d", 0, 0.249, 0.7505], ["Pd", "4e", 0.5, 0.25, 0.0874], ["Pd", "8f", 0.2534, 0.2474, 0.9173], ["Cu", "2b", 0.5, 0, 0.8362], ["In", "2b", 0.5, 0, 0.3362]], "relaxed_in": "r²SCAN", "starting_structure": "a calculated one from the Alexandria database"}, "ground_state": {"method": "r²SCAN", "program": "dft", "energy_above_hull_meV_per_atom": 31, "magnetic_order": "ferromagnetic", "kind_of_order_is_decided_in_this_method": false}, "notes_on_the_results": {"notes": ["Spin–orbit coupling is added to the collinear state by second variation. In r²SCAN the spin moments within atomic spheres are Pd1 0.31, Pd2 0.36, Pd3 0.24, Pd4 0.27, Pd5 0.37, Pd6 0.15, Pd7 0.22 μB.", "The easiest direction comes out as c. Spins along b cost 0.0029 meV per magnetic atom more, and along a, the hardest, 0.0731. The barrier between the first two is K = 0.023 MJ/m³, to within about 0.052 from the k-points and how they are summed. K is too near its error, so which direction is easier isn't settled.", "In meV per magnetic atom, the energy along b less that along c is made of +0.0144 from spin–orbit coupling in second variation with smearing, −0.0115 from removing the smearing and +0.0000 from the dipolar fields between the atoms (without a sample's shape). Half the change in each element's spin–orbit energy is Pd +0.0107, Cu −0.0004, In +0.0001. That splits what two elements cause together equally between them, and would add up to the first part if second order were exact. The shares leave out what removing the smearing adds, so they are at best a rough guide to which element causes the anisotropy.", "Orbital moments are means over a site's atoms, projected on orthogonalised (Löwdin) atomic orbitals, in second variation, and positive where parallel to the atom's spin.", "The anisotropy field 2|K|/M would be 0.350 T and the hardness 1.03, but no field, magnetic hardness or energy product is given as a value, since K's sign isn't settled.", "The dipolar part is summed over the spin density of the run without spin–orbit coupling. It leaves out each atom's field on itself, taking an atom to be all the points that lie nearest to it.", "In its projected form, r²SCAN sees the spin density only along the direction that is being tested, so a tilt of the spins away from that direction has no exchange field. Symmetry lets the spins cant when they lie along some of these directions. The projected form leaves out the energy of that canting, which can exceed the whole anisotropy, and reverse its sign.", "The finest k-mesh has 4,860 points. The directions' energies are summed on it by tetrahedra, which have no smearing but converge more slowly with the k-mesh. The density, the spin and orbital moments and the elements' shares have a Gaussian smearing of 0.1 eV. The PAW data and the cutoff, of 495 eV, are the defaults of the DFT code.", "The remaining notes are on the crystal's structure and ground state.", "The magnetic order is undecided, since the lowest states are too close to rank with confidence. DFT often gives a metal weak moments that the real one lacks, so this one's may not be real."]}, "run_times": {"this_property": ["r²SCAN single point (16 atoms, 180 k-points, spin-polarised): 74 s on 8 vCPUs (Intel Xeon).", "NumPy and SciPy, dipolar sum over the spin density: 10 s on 8 vCPUs (Intel Xeon).", "r²SCAN single point with force-theorem magnetic anisotropy, continued from the converged state, 2 runs (16 atoms, 180 k-points, spin-polarised): 17 min (1,440-point k-mesh for the non-self-consistent bands) and 41 min (4,860-point k-mesh for the non-self-consistent bands) on 8 vCPUs (Intel Xeon).", "Together these used 7.9 vCPU-hours."]}}